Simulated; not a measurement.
{"formula": "Ca2Ir4Ga3Ge", "space_group": "P-4m2", "property": "Mössbauer parameters", "of": {"nucleus": "193Ir"}, "method": {"name": "r²SCAN", "program": "dft", "known_error": "These runs use's own PAW data, which differ from the ground state's."}, "notes": ["Spin–orbit coupling is left out, which can move the gradients at and beside Ir. In our tests it moved some heavy elements' by next to nothing, and Bi's in Bi₂Se₃ by over half."], "values": {"sites": {"Ir1": {"isomer_shift_mm_per_s": -0.2, "quadrupole_splitting_mm_per_s": 4.1, "Vzz_1e21_V_per_m2": 26.6, "asymmetry": 0, "Vzz_axis": "along c"}, "Ir2": {"isomer_shift_mm_per_s": -0.18, "quadrupole_splitting_mm_per_s": 4.06, "Vzz_1e21_V_per_m2": 26.4, "asymmetry": 0, "Vzz_axis": "along c"}, "Ir3": {"isomer_shift_mm_per_s": 1.13, "quadrupole_splitting_mm_per_s": -0.78, "Vzz_1e21_V_per_m2": -4.78, "asymmetry": 0.63, "Vzz_axis": "along c (towards a neighbouring Ga)"}}, "mean_isomer_shift_mm_per_s": 0.47}, "structure": {"cell": {"a": 4.286, "c": 9.918}, "sites": [["Ca", "2g", 0, 0.5, 0.2355], ["Ir", "1a", 0, 0, 0], ["Ir", "1b", 0.5, 0.5, 0], ["Ir", "2g", 0, 0.5, 0.6242], ["Ga", "1c", 0.5, 0.5, 0.5], ["Ga", "2g", 0, 0.5, 0.8739], ["Ge", "1d", 0, 0, 0.5]], "relaxed_in": "r²SCAN", "starting_structure": "a calculated one from the Alexandria database"}, "ground_state": {"method": "r²SCAN", "program": "dft", "energy_above_hull_meV_per_atom": 45, "magnetic_order": "none"}, "notes_on_the_results": {"notes": ["The parameters are for atoms at rest. Velocities are for the γ ray of 73 keV. The splitting has the sign of eQVzz, for the ground level's tabulated quadrupole moment Q of +751 mb (Stone, IAEA, INDC(NDS)-0833, 2021). A site's number counts its element's sites in the structure's order.", "By Löwdin's projections in the DFT code, Ir1's d orbitals hold 8.18 electrons, and dxy + dx²−y² − (dxz + dyz)/2 − dz² is −0.20, with z along the axis of Vzz; Ir2's d orbitals hold 8.17 electrons, and dxy + dx²−y² − (dxz + dyz)/2 − dz² is −0.20, with z along the axis of Vzz; Ir3's d orbitals hold 8.22 electrons, and dxy + dx²−y² − (dxz + dyz)/2 − dz² is −0.03, with z along the axis of Vzz. These counts move charge from anions to cations, so they compare only between sites with like neighbours, and to about 0.03 electron. A positive imbalance makes Vzz more positive, but uneven p orbitals, which aren't counted, often outweigh it.", "The isomer shift is against Ir metal, from the density at the nucleus by a straight line that is fitted to the measured shifts of 7 sites. So few sites make the known error itself unsure, and five of them are complex ions, which we calculated in salts of our own choice."]}, "run_times": {"this_property": ["r²SCAN single point with electric field gradients (10 atoms, 2,250 k-points): 3.0 min on 4 vCPUs (Intel Xeon).", "r²SCAN single point with electric field gradients on a coarser k-mesh as a check (10 atoms, 1,024 k-points): 52 s on 4 vCPUs (Intel Xeon).", "r²SCAN single point (10 atoms, 486 k-points): 50 s on 4 vCPUs (AMD EPYC).", "Together these used 19 vCPU-minutes."]}}